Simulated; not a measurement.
{"formula": "Ni5Cu2Al", "space_group": "I4/mmm", "property": "magnetocrystalline anisotropy and orbital moments", "method": {"name": "r²SCAN with spin–orbit coupling, in the projected form, by second variation, summed by tetrahedra, without the spins' canting", "program": "dft", "known_error": "On 20 ferromagnetic metals in our tests, given their measured structures and orders, it had the measured easy direction for 16 and the anisotropy constant within a factor of two for 10, but another order can reverse its sign. r²SCAN has no unique form for spins that can tilt. On 60 random magnets with small cells, in the DFT code but with smearing, older PAW data and coarser k-meshes, the spin–orbit part in its multicollinear form, which we trust less, differed from the projected form's by a median of 21%, and had the other sign for 6."}, "notes": ["The anisotropy is for 0 K, and includes the dipolar energy. We haven't tested the orbital moments against measurements.", "An element's sites are numbered as they come in the structure.", "The remaining notes are on the crystal's structure and ground state.", "r²SCAN can give a metal moments that are too large, or that the real one lacks, and can choose the wrong order."], "caution": "The crystal's structure or ground state is in some doubt; see the notes after the results.", "structure": {"cell": {"a": 3.566, "c": 13.772}, "sites": [["Ni", "2a", 0, 0, 0], ["Ni", "8g", 0, 0.5, 0.1239], ["Cu", "4e", 0, 0, 0.2496], ["Al", "2b", 0, 0, 0.5]], "relaxed_in": "r²SCAN", "starting_structure": "a calculated one from the Alexandria database"}, "values": {"anisotropy_constant_MJ_per_m3": -0.22, "anisotropy_energy_meV_per_magnetic_atom": -0.024, "easy_plane_at_right_angles_to": "c", "direction_is_clear_of_the_k_point_error": true, "field_that_turns_it_out_of_the_plane_T": 2.4, "spin_magnetisation_T": 0.23, "orbital_moments_μB": {"spins along c": {"Ni1": 0.031, "Ni2": 0.022}, "spins along a": {"Ni1": 0.033, "Ni2": 0.022}}}, "ground_state": {"method": "r²SCAN", "program": "dft", "energy_above_hull_meV_per_atom": 33, "magnetic_order": "ferromagnetic", "kind_of_order_is_decided_in_this_method": false}, "notes_on_the_results": {"notes": ["Spin–orbit coupling is added to the collinear state by second variation. In r²SCAN the spin moments within atomic spheres are Ni1 0.57, Ni2 0.36 μB.", "The spins lie in the plane at right angles to c. Along c they cost 0.0245 meV per magnetic atom more, so K = −0.224 MJ/m³, to within about 0.027 from the k-points and how they are summed.", "In meV per magnetic atom, the energy along a less that along c is made of −0.0182 from spin–orbit coupling in second variation with smearing, −0.0060 from removing the smearing and −0.0003 from the dipolar fields between the atoms (without a sample's shape). Half the change in each element's spin–orbit energy is Ni −0.0255, Cu +0.0079, Al +0.0000. That splits what two elements cause together equally between them, and would add up to the first part if second order were exact.", "Orbital moments are means over a site's atoms, projected on orthogonalised (Löwdin) atomic orbitals, in second variation, and positive where parallel to the atom's spin.", "As a magnet it has no easy axis, and so no magnetic hardness.", "The dipolar part is summed over the spin density of the run without spin–orbit coupling. It leaves out each atom's field on itself, taking an atom to be all the points that lie nearest to it.", "In its projected form, r²SCAN sees the spin density only along the direction that is being tested, so a tilt of the spins away from that direction has no exchange field. Symmetry lets the spins cant when they lie along some of these directions. The projected form leaves out the energy of that canting, which can exceed the whole anisotropy, and reverse its sign.", "The finest k-mesh has 4,096 points. The directions' energies are summed on it by tetrahedra, which have no smearing but converge more slowly with the k-mesh. The density, the spin and orbital moments and the elements' shares have a Gaussian smearing of 0.1 eV. The PAW data and the cutoff, of 528 eV, are the defaults of the DFT code.", "The remaining notes are on the crystal's structure and ground state.", "The magnetic order is undecided, since the lowest states are too close to rank with confidence."]}, "run_times": {"this_property": ["r²SCAN single point (8 atoms, 512 k-points, spin-polarised): 13 s on 4 vCPUs (Intel Xeon).", "NumPy and SciPy, dipolar sum over the spin density: 3 s on 4 vCPUs (Intel Xeon).", "r²SCAN single point with force-theorem magnetic anisotropy, continued from the converged state, 2 runs (8 atoms, 512 k-points, spin-polarised): 38 s and 1.9 min (4,096-point k-mesh for the non-self-consistent bands) on 4 vCPUs (Intel Xeon).", "Together these used 11 vCPU-minutes."]}}